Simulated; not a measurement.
{"material": "amorphous SiO₂/largely crystalline HfO₂ with an oxide layer of 50% P and 50% V, at 10.9×10¹⁴ cations/cm²", "family": "thinner and thicker dipole layers between amorphous silica and largely crystalline hafnia", "design": {"dopant": "P", "codopant": "V", "share": 50, "cations": 12}, "added_cations_1e14_per_cm2": {"P": 5.44, "V": 5.44}, "method": "Learned potentials made this structure. NEP89 quenched the two films, and PET-MAD relaxed them, and then, with every mass set to 25 u, melted the middle of the stack at 5000 K, held it at 3200 K for 4.5 ps, cooled it to 1400 K in 9 ps and then to 100 K, and relaxed it. r²SCAN at 500 eV (PAW, Γ point, dipole correction) then relaxed it for up to 12 steps, towards 0.12 eV/Å. Atoms tagged 0 stayed where the potentials put them, and those tagged 2 moved as one body. The undoped stacks' and crystalline oxides' values were calculated beforehand in the DFT code, with the same PAW files. A threshold shift is the vacuum step of a blank, which is the same stack with a layer of HfO₂, less this stack's. In trials with P alone, at eight cations a cell, no chain of bonds joined the silica to the hafnia in 3 of 16 cells. The shift of such a cell is that of two separate faces with the oxide between them, and not of a bonded gate stack. The blank's layer has as many cations as this one. What HSE06 adds to the blank is taken from a blank with eight. No cell was tested for whether bonds still join the silica to the hafnia.", "check_against_measurements": "At this dose the method failed its check. With La, Al and Y, mean shifts from the blank were 0.37 V off, where predicting no shift gives 0.29, though the three came out in the measured order. From the stack with no layer, which wasn't the check's zero, they were 0.20 V off. The measured values were interpolated or scaled from other doses, and the other elements and quantities are unchecked at this one. No measured shift was compared for P. No measured shift was compared for V.", "limits": "There is no silicon channel, gate metal or fixed charge, and the layer was put at the interface by hand. The potentials have no explicit long-range electrostatics. PET-MAD's energies favour large dipoles more than r²SCAN's do, so it probably exaggerates differences between layers. The slab's free faces can set its gap. The melt's height is fixed by an assumed volume for each oxide, which the added thickness mostly repeats.", "note": "This is one small glass. Its step scatters from glass to glass by 0.6 to 1.2 V, depending on the layer, so only the mean of many is a prediction. A state's shares are as the DFT code divides it among the atoms, and another division would give other shares.", "zero_of_the_shifts": "The blank only adds HfO₂ to HfO₂, which should shift nothing, yet its vacuum step lies 0.41 ± 0.05 V from that of the stack with no layer, for an unknown cause. So the zero of these shifts is unsure by about that much, and those from the blank were mostly more negative than the measured ones.", "r2SCAN": {"vacuum_step_hafnia_less_silica_eV": 0.134, "slab_gap_eV": 1.593, "highest_filled_state_shares": {"O": 0.94, "Si": 0.0, "Hf": 0.02, "V": 0.0, "P": 0.05}, "lowest_empty_state_shares": {"O": 0.23, "Si": 0.01, "Hf": 0.0, "V": 0.75, "P": 0.01}, "threshold_shift_V": -1.203, "largest_force_left_eV_per_angstrom": 0.056, "dopants": {"P": {"effective_coordination_number": 3.86, "oxygen_bond_angstrom": 1.538, "share_of_its_oxygens_on_Si": 0.22, "share_of_its_oxygens_on_Hf": 0.43}, "V": {"effective_coordination_number": 3.8, "oxygen_bond_angstrom": 1.73, "share_of_its_oxygens_on_Si": 0.04, "share_of_its_oxygens_on_Hf": 0.48}}, "Si_O_Si_bridges": 44, "oxygens_on_one_Si": 8, "O_O_bonds": 0}, "HSE06_on_that_structure": {"vacuum_step_hafnia_less_silica_eV": 0.096, "slab_gap_eV": 2.9}, "structure_from_the_learned_potentials": {"cell_angstrom": [10.5, 10.5, 32.0], "elements": "O O Si O Si O Si O O O O Si O Si O O Si O O O O O O Si O O O O Si O O O Si Si Si O O Si O O Si O Si O O Si Si O O Si O Si Si O Si Si O O O O O O O O O O O Si O O Si Si O O Hf Hf O O O Hf Hf O O O O Hf Hf O Hf O Hf Hf O O O O O O O Hf Hf O O O O O O O O O Hf Hf O O O Hf Hf O O Hf O Hf O O O O Hf O Hf Hf O Hf Hf O O O O O Hf O Hf O O O V O O O P O O O O O V O O O O O O O O O P O P O P V O P V O V O O O P O O O O V O O", "tags": "000011001110110101010000001100001000010110110011101011110100011001001010111221221112122122212111212211112111122112121222212221112221122212121221111111111111111111111111111111111111111111", "positions_angstrom": [[2.664, 7.051, 7.49], [5.564, 3.476, 7.962], [6.219, 0.589, 6.992], [2.446, 10.055, 8.902], [0.222, 5.411, 15.794], [0.246, 0.065, 9.77], [6.163, 3.412, 6.461], [1.375, 8.033, 5.457], [6.69, 10.136, 10.357], [6.527, 6.674, 10.056], [8.682, 5.155, 13.13], [8.824, 4.387, 7.279], [5.897, 5.025, 13.993], [5.027, 2.228, 11.286], [7.292, 1.156, 8.104], [0.038, 6.808, 12.144], [5.41, 6.345, 5.968], [3.942, 7.072, 9.848], [6.736, 7.254, 5.658], [9.587, 9.288, 11.64], [0.376, 8.959, 7.709], [8.032, 5.595, 7.959], [9.531, 3.603, 8.519], [0.558, 3.048, 8.541], [3.46, 4.846, 8.54], [6.916, 9.828, 6.257], [4.775, 2.658, 12.887], [6.479, 2.209, 10.586], [0.179, 8.973, 6.11], [4.008, 6.889, 5.274], [3.392, 2.081, 8.562], [5.607, 4.732, 5.644], [10.241, 5.42, 12.894], [7.649, 8.38, 6.449], [3.836, 6.4, 8.417], [9.908, 4.815, 6.138], [5.872, 1.86, 5.994], [9.902, 0.297, 11.083], [5.21, 6.528, 7.566], [0.956, 8.128, 10.126], [0.905, 2.75, 11.601], [7.77, 8.082, 8.059], [5.19, 7.092, 10.862], [9.046, 7.081, 10.057], [9.162, 8.438, 5.811], [3.307, 0.58, 7.939], [7.822, 6.814, 9.047], [0.196, 1.358, 12.045], [0.256, 4.104, 12.098], [0.934, 4.253, 6.033], [2.445, 2.69, 12.177], [4.21, 3.451, 8.825], [7.292, 1.044, 9.768], [4.546, 0.673, 11.332], [1.035, 9.366, 9.095], [5.654, 9.998, 11.61], [0.987, 2.714, 5.411], [4.342, 3.415, 10.447], [1.383, 4.032, 7.562], [1.86, 5.415, 5.4], [4.829, 0.07, 7.688], [1.115, 2.895, 10.019], [8.704, 1.186, 10.491], [2.594, 0.757, 6.484], [7.766, 3.491, 6.48], [6.657, 7.758, 19.528], [0.278, 0.039, 5.604], [2.464, 6.873, 5.87], [5.083, 8.523, 11.548], [0.528, 1.597, 7.793], [10.115, 7.84, 11.01], [1.073, 1.298, 6.263], [7.618, 10.422, 22.462], [10.09, 8.971, 21.035], [9.113, 5.252, 22.396], [2.496, 8.722, 26.306], [1.026, 8.725, 24.912], [2.008, 9.101, 21.553], [8.996, 8.733, 24.705], [2.498, 1.72, 26.305], [6.23, 6.745, 21.247], [10.062, 1.442, 21.111], [1.132, 0.11, 19.468], [1.35, 10.473, 26.726], [2.436, 5.969, 20.146], [2.497, 5.218, 26.303], [10.414, 3.471, 25.19], [1.738, 3.483, 19.752], [7.751, 5.223, 26.29], [3.795, 6.97, 26.676], [5.16, 6.972, 25.2], [3.756, 1.773, 22.548], [3.794, 10.471, 26.681], [0.65, 5.21, 21.85], [7.431, 5.152, 20.776], [4.653, 8.55, 18.216], [8.997, 1.722, 24.708], [3.396, 4.125, 17.979], [1.029, 5.22, 24.907], [5.158, 10.472, 25.202], [3.519, 5.252, 22.639], [2.527, 3.524, 22.649], [4.526, 10.434, 23.05], [2.463, 6.95, 22.635], [3.742, 8.726, 24.72], [7.72, 7.099, 22.507], [10.188, 7.125, 23.012], [4.99, 3.512, 23.111], [1.958, 1.228, 21.792], [6.272, 8.723, 24.906], [5.161, 3.471, 25.2], [0.885, 3.064, 21.564], [10.101, 3.349, 23.117], [6.274, 1.72, 24.913], [9.194, 4.969, 15.876], [10.416, 6.972, 25.188], [3.7, 8.656, 22.545], [9.047, 6.975, 26.658], [6.604, 10.47, 26.724], [7.749, 8.723, 26.292], [9.0, 5.224, 24.705], [7.738, 4.404, 14.685], [1.35, 3.472, 26.726], [9.046, 10.475, 26.668], [3.746, 1.719, 24.719], [10.138, 10.462, 23.173], [8.84, 8.87, 22.634], [6.684, 4.222, 16.423], [7.752, 1.721, 26.296], [10.412, 10.475, 25.193], [3.794, 3.468, 26.676], [4.111, 7.802, 16.472], [8.705, 1.554, 22.632], [6.274, 5.223, 24.906], [6.605, 3.476, 26.721], [1.353, 6.969, 26.721], [4.98, 6.991, 23.021], [9.045, 3.474, 26.661], [0.9, 7.243, 21.231], [3.746, 5.218, 24.719], [6.12, 3.488, 21.285], [1.028, 1.723, 24.911], [6.606, 6.974, 26.719], [7.654, 3.309, 22.58], [5.225, 4.485, 17.17], [6.189, 10.175, 13.151], [9.641, 3.887, 20.549], [0.357, 6.895, 16.5], [3.349, 3.093, 13.352], [8.272, 3.99, 18.343], [4.34, 3.769, 15.861], [5.999, 10.279, 19.475], [2.569, 6.443, 17.508], [1.224, 4.22, 16.346], [9.292, 5.05, 19.439], [4.767, 8.391, 20.779], [0.922, 7.89, 18.799], [4.088, 6.751, 14.505], [4.827, 6.084, 12.09], [7.468, 10.145, 15.257], [2.217, 8.595, 16.605], [2.411, 1.814, 17.102], [4.876, 5.185, 21.124], [5.223, 9.067, 15.285], [4.633, 5.714, 13.583], [5.158, 6.155, 17.116], [7.291, 2.83, 18.661], [0.271, 5.16, 18.556], [1.451, 7.536, 17.453], [2.08, 4.901, 18.93], [5.866, 3.498, 18.687], [6.495, 9.203, 14.414], [2.67, 3.2, 16.433], [5.565, 1.442, 15.626], [0.754, 10.471, 20.975], [7.869, 2.423, 14.68], [2.74, 2.492, 14.576], [4.806, 2.062, 20.982], [5.565, 8.888, 19.435], [7.457, 2.294, 20.057], [3.416, 4.653, 13.432], [0.636, 5.529, 14.237], [7.112, 7.939, 13.989], [7.108, 1.325, 15.807], [9.51, 6.449, 20.442], [7.494, 1.774, 17.55]]}, "structure_after_r2SCAN": {"cell_angstrom": [10.5, 10.5, 32.0], "elements": "O O Si O Si O Si O O O O Si O Si O O Si O O O O O O Si O O O O Si O O O Si Si Si O O Si O O Si O Si O O Si Si O O Si O Si Si O Si Si O O O O O O O O O O O Si O O Si Si O O Hf Hf O O O Hf Hf O O O O Hf Hf O Hf O Hf Hf O O O O O O O Hf Hf O O O O O O O O O Hf Hf O O O Hf Hf O O Hf O Hf O O O O Hf O Hf Hf O Hf Hf O O O O O Hf O Hf O O O V O O O P O O O O O V O O O O O O O O O P O P O P V O P V O V O O O P O O O O V O O", "tags": "000011001110110101010000001100001000010110110011101011110100011001001010111221221112122122212111212211112111122112121222212221112221122212121221111111111111111111111111111111111111111111", "positions_angstrom": [[2.664, 7.051, 7.49], [5.564, 3.476, 7.962], [6.219, 0.589, 6.992], [2.446, 10.055, 8.902], [0.417, 5.385, 15.825], [0.267, 0.086, 9.773], [6.163, 3.412, 6.461], [1.375, 8.033, 5.457], [6.762, 10.157, 10.388], [6.532, 6.661, 10.042], [8.828, 5.156, 13.159], [8.824, 4.387, 7.279], [6.059, 4.962, 13.949], [5.084, 2.236, 11.261], [7.292, 1.156, 8.104], [0.089, 6.855, 12.15], [5.41, 6.345, 5.968], [3.95, 7.032, 9.865], [6.736, 7.254, 5.658], [9.615, 9.33, 11.642], [0.376, 8.959, 7.709], [8.032, 5.595, 7.959], [9.531, 3.603, 8.519], [0.558, 3.048, 8.541], [3.46, 4.846, 8.54], [6.916, 9.828, 6.257], [4.884, 2.644, 12.859], [6.527, 2.238, 10.548], [0.179, 8.973, 6.11], [4.008, 6.889, 5.274], [3.392, 2.081, 8.562], [5.607, 4.732, 5.644], [10.374, 5.474, 12.943], [7.649, 8.38, 6.449], [3.836, 6.4, 8.417], [9.908, 4.815, 6.138], [5.872, 1.86, 5.994], [9.942, 0.342, 11.094], [5.21, 6.528, 7.566], [0.953, 8.137, 10.116], [0.994, 2.791, 11.616], [7.77, 8.082, 8.059], [5.208, 7.088, 10.875], [9.046, 7.113, 10.072], [9.162, 8.438, 5.811], [3.307, 0.58, 7.939], [7.832, 6.817, 9.056], [0.246, 1.409, 12.042], [0.44, 4.173, 12.144], [0.934, 4.253, 6.033], [2.539, 2.684, 12.178], [4.21, 3.451, 8.825], [7.339, 1.057, 9.77], [4.593, 0.686, 11.28], [1.032, 9.376, 9.098], [5.685, 10.007, 11.613], [0.987, 2.714, 5.411], [4.378, 3.42, 10.436], [1.383, 4.032, 7.562], [1.86, 5.415, 5.4], [4.829, 0.07, 7.688], [1.132, 2.922, 10.018], [8.756, 1.233, 10.475], [2.594, 0.757, 6.484], [7.766, 3.491, 6.48], [6.942, 7.469, 19.534], [0.278, 0.039, 5.604], [2.464, 6.873, 5.87], [5.095, 8.55, 11.481], [0.528, 1.597, 7.793], [10.124, 7.869, 11.025], [1.073, 1.298, 6.263], [8.042, 10.247, 22.609], [10.49, 8.803, 21.189], [9.543, 5.065, 22.552], [2.914, 8.54, 26.454], [1.444, 8.543, 25.06], [2.418, 8.912, 21.708], [9.414, 8.551, 24.853], [2.916, 1.538, 26.453], [6.622, 6.57, 21.335], [10.468, 1.263, 21.253], [1.538, -0.086, 19.633], [1.768, 10.292, 26.875], [2.725, 5.842, 20.19], [2.915, 5.036, 26.451], [10.832, 3.29, 25.338], [2.071, 3.316, 19.844], [8.169, 5.042, 26.438], [4.213, 6.789, 26.824], [5.578, 6.791, 25.348], [4.166, 1.595, 22.69], [4.212, 10.289, 26.829], [1.017, 5.018, 21.988], [7.825, 4.977, 20.803], [4.915, 8.437, 18.346], [9.415, 1.541, 24.856], [3.62, 4.015, 17.982], [1.447, 5.039, 25.055], [5.576, 10.29, 25.351], [3.981, 5.062, 22.804], [2.953, 3.37, 22.724], [4.92, 10.252, 23.183], [2.898, 6.73, 22.713], [4.16, 8.544, 24.868], [8.131, 6.916, 22.571], [10.603, 6.949, 23.157], [5.426, 3.328, 23.245], [2.369, 1.057, 21.932], [6.69, 8.542, 25.055], [5.579, 3.29, 25.348], [1.29, 2.889, 21.681], [10.518, 3.157, 23.253], [6.692, 1.539, 25.061], [9.406, 4.886, 15.864], [10.834, 6.791, 25.337], [4.121, 8.471, 22.684], [9.465, 6.794, 26.806], [7.022, 10.288, 26.873], [8.167, 8.542, 26.44], [9.418, 5.043, 24.853], [7.908, 4.353, 14.71], [1.768, 3.291, 26.875], [9.464, 10.293, 26.816], [4.164, 1.537, 24.867], [10.571, 10.278, 23.31], [9.248, 8.687, 22.79], [6.914, 4.248, 16.446], [8.17, 1.54, 26.444], [10.83, 10.293, 25.341], [4.212, 3.286, 26.824], [4.298, 7.743, 16.606], [9.142, 1.366, 22.798], [6.692, 5.042, 25.054], [7.023, 3.294, 26.869], [1.771, 6.788, 26.869], [5.409, 6.819, 23.144], [9.463, 3.292, 26.809], [1.294, 7.068, 21.376], [4.164, 5.037, 24.868], [6.519, 3.3, 21.39], [1.446, 1.542, 25.059], [7.024, 6.792, 26.868], [8.087, 3.122, 22.633], [5.43, 4.416, 17.204], [6.158, 10.175, 13.168], [9.996, 3.688, 20.656], [0.553, 6.814, 16.628], [3.467, 3.08, 13.347], [8.558, 3.906, 18.384], [4.553, 3.752, 15.856], [6.51, 10.019, 19.494], [2.796, 6.349, 17.564], [1.452, 4.196, 16.293], [9.561, 4.881, 19.619], [5.202, 8.255, 20.905], [1.172, 7.738, 18.936], [4.27, 6.681, 14.603], [4.913, 6.122, 12.14], [7.589, 10.099, 15.182], [2.407, 8.531, 16.757], [2.588, 1.767, 17.061], [5.291, 5.004, 21.244], [5.343, 9.035, 15.353], [4.787, 5.684, 13.628], [5.341, 6.085, 17.21], [7.564, 2.753, 18.646], [0.549, 4.983, 18.651], [1.669, 7.428, 17.573], [2.311, 4.754, 19.013], [6.122, 3.382, 18.656], [6.55, 9.182, 14.405], [2.886, 3.171, 16.44], [5.761, 1.44, 15.694], [1.163, 10.287, 21.142], [8.034, 2.374, 14.643], [2.911, 2.46, 14.576], [5.204, 1.88, 21.109], [5.943, 8.68, 19.502], [7.739, 2.167, 20.016], [3.552, 4.635, 13.438], [0.785, 5.653, 14.265], [7.128, 7.93, 13.892], [7.311, 1.274, 15.796], [9.899, 6.271, 20.598], [7.774, 1.718, 17.502]]}, "run_times": ["melt and quench of 2 cells with the learned potential PET-MAD, 64 runs (186 atoms): 2,482 to 6,458 s each on 4 vCPUs (AMD EPYC, Intel Xeon).", "r²SCAN relaxation, 127 runs (186 atoms): 178 to 1,046 s each on 16 vCPUs (AMD EPYC, Intel Xeon).", "HSE06 single point, 4 runs (186 atoms): 775 to 1,343 s each on 16 vCPUs (AMD EPYC, Intel Xeon)."]}